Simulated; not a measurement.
{"series": "Sharp joins with TiAl(101)", "what_changes": "the other conductor, and with it the match of the lattices", "about": "These values are gathered from the members' own records, and the series may have further members that aren't given here. A pair of members is compared in the methods that have both. The methods disagree on it if two put it in opposite orders, each by more than any stated margin, and it's otherwise too close to tell if one is within that margin. Signs are counted likewise. A percentage is null where the mean size is within the margin. Agreement between methods doesn't show that they're right.", "quantities": [{"quantity": "the specific resistance at 300 K, in fΩ m²", "methods_and_checks": [{"for": ["Cu(111)", "Ir(111)", "Rh(111)", "Ru(0001)", "W(110)"], "about": "Landauer transmission at zero bias between perfect leads, by plane-wave DFT, with every method on one structure. The value is 1/G − (1/G₁ + 1/G₂)/2, where G₁ and G₂ are the ballistic conductances of the two leads alone. This method missed its lab check. On sharp joins of 27 pairs of elemental metals, the main method differed from the resistances measured in cold, mostly sputtered multilayers by a factor of 1.8 on average, with 16 too high, and several off by over threefold. A magnet counted by a quarter of the sum of its two spins' resistances. Without the 4 pairs that mix most in those samples the mean factor was 1.6. Where two pairs' measurements differ by over 75%, it ordered them rightly 83% of the time. Through a layer of h-BN it was many orders of magnitude under the one measurement, whose transferred sheet may not have been in clean contact. We found no usable measurement for a conducting liner, a residue or a compound's join."}, {"for": ["Co(0001)"], "about": "Landauer transmission at zero bias between perfect leads, by plane-wave DFT, with every method on one structure. The value is 1/G − (1/G₁ + 1/G₂)/2, where G₁ and G₂ are the ballistic conductances of the two leads alone. In a magnet each spin's resistance is found alone, and the two are combined in parallel. This method missed its lab check. On sharp joins of 27 pairs of elemental metals, the main method differed from the resistances measured in cold, mostly sputtered multilayers by a factor of 1.8 on average, with 16 too high, and several off by over threefold. A magnet counted by a quarter of the sum of its two spins' resistances. Without the 4 pairs that mix most in those samples the mean factor was 1.6. Where two pairs' measurements differ by over 75%, it ordered them rightly 83% of the time. Through a layer of h-BN it was many orders of magnitude under the one measurement, whose transferred sheet may not have been in clean contact. We found no usable measurement for a conducting liner, a residue or a compound's join."}], "members": [{"member": "Cu(111)", "note": "18:7 cells of Cu:TiAl, with their closest rows 19° apart and strains of up to 1.0%. These resistances are without spin. Other forms, in r²SCAN: 1.11 (0.00 J/m² higher).", "r²SCAN": 1.11, "PBEsol": 1.1, "LAK": 1.11}, {"member": "Co(0001)"}, {"member": "Ir(111)", "note": "4:2 cells of Ir:TiAl, with their closest rows 0° apart and strains of up to 2.5%. These resistances are without spin. ", "r²SCAN": 1.18, "PBEsol": 1.12, "LAK": 1.27, "PBEsol+SOC": 1.21}, {"member": "Rh(111)", "note": "13:6 cells of Rh:TiAl, with their closest rows 16° apart and strains of up to 1.0%. These resistances are without spin. ", "r²SCAN": 1.14, "PBEsol": 1.08, "LAK": 1.18}, {"member": "Ru(0001)", "note": "4:2 cells of Ru:TiAl, with their closest rows 0° apart and strains of up to 2.7%. These resistances are without spin. ", "r²SCAN": 1.04, "PBEsol": 1.01, "LAK": 1.07}, {"member": "W(110)", "note": "12:6 cells of W:TiAl, with their closest rows 0° apart and strains of up to 2.4%. These resistances are without spin. Other forms, in r²SCAN: 1.68 (0.00 J/m² higher).", "r²SCAN": 1.68, "PBEsol": 1.61, "LAK": 1.8, "PBEsol+SOC": 1.78}]}, {"quantity": "the work of adhesion (the least, where several interfaces were parted), in J/m²", "methods_and_checks": ["Plane-wave DFT, at 0 K, with the other methods as single points. Works of adhesion missed our lab check, on 12 similar pairs, nearly all with Cu. Clean cells at 0 K differed from the measurements, most of which were made hot, by 99% of their size on average (10 too high)."], "members": [{"member": "Cu(111)", "note": "18:7 cells of Cu:TiAl, with their closest rows 19° apart and strains of up to 1.0%. ", "r²SCAN": 2.8, "PBEsol": 3.14, "RPBE": 2.27}, {"member": "Co(0001)"}, {"member": "Ir(111)", "note": "4:2 cells of Ir:TiAl, with their closest rows 0° apart and strains of up to 2.5%. ", "r²SCAN": 5.51, "PBEsol": 5.78, "RPBE": 4.78}, {"member": "Rh(111)", "note": "13:6 cells of Rh:TiAl, with their closest rows 16° apart and strains of up to 1.0%. ", "r²SCAN": 4.67, "PBEsol": 5.04, "RPBE": 4.06}, {"member": "Ru(0001)", "note": "4:2 cells of Ru:TiAl, with their closest rows 0° apart and strains of up to 2.7%. ", "r²SCAN": 5.01, "PBEsol": 5.34, "RPBE": 4.37}, {"member": "W(110)", "note": "12:6 cells of W:TiAl, with their closest rows 0° apart and strains of up to 2.4%. ", "r²SCAN": 4.55, "PBEsol": 4.89, "RPBE": 4.08}]}]}